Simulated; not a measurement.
{"formula": "Ba3AuGa", "space_group": "Fmmm", "property": "Bader charges", "method": {"name": "r²SCAN, with Bader's analysis of the density", "program": "our DFT code", "known_error": "In our tests on over 100 crystals, our DFT code's and VASP's mean charges of an element differed by 0.01 e in the median, and by about 0.3 e at most, in perchlorates, where our DFT code's match a calculation with all the electrons."}, "notes": ["Sites are numbered by element in the order of the structure's list, and are given only where an element's atoms differ by 0.05 e or more.", "A Bader charge is not an oxidation state: in a salt it's usually smaller, and in an alloy it also counts how the atoms share the space.", "Our own script averages the atoms' charges, and gives any maximum of the density on a bond between two like atoms of a non-metal or metalloid to those atoms.", "Electrons between the atoms, as in an electride, count as an atom's unless the density has a maximum there.", "The values leave out spin–orbit coupling."], "structure": {"cell": {"a": 7.553, "b": 10.201, "c": 18.8}, "sites": [["Ba", "8i", 0, 0, 0.2038], ["Ba", "16m", 0, 0.1964, 0.4065], ["Au", "8f", 0.25, 0.25, 0.25], ["Ga", "8g", 0.1691, 0, 0]], "relaxed_in": "r²SCAN", "starting_structure": "a calculated one from the Alexandria database"}, "values": {"mean_charges_e": {"Ba": 1.0, "Au": -1.55, "Ga": -1.47}, "charges_of_unlike_sites_e": {"Ba1": 1.06, "Ba2": 0.98}, "mean_basin_volumes_Å3": {"Ba": 32.3, "Au": 40.6, "Ga": 43.4}}, "ground_state": {"method": "r²SCAN", "program": "our DFT code", "energy_above_hull_meV_per_atom": 41, "magnetic_order": "none"}, "run_times": {"this_property": ["Our DFT code, r²SCAN single point with Bader charges (10 atoms, 240 k-points): 39 s on 4 vCPUs (AMD EPYC)."]}}